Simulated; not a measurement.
{"formula": "NiPtSi2", "space_group": "P2_1/m", "property": "pair of antisites", "of": {"defect": "Ni and Pt on each other's sites", "charge": 0}, "method": {"name": "r²SCAN supercell, relaxed in a fixed cell", "program": "dft", "known_error": "It wasn't checked against measurement; in seven tests a larger cell changed it by up to 0.34 eV, and may change it by more where the two atoms aren't neighbours or leave their sites."}, "notes": ["Two nearby atoms of unlike elements, from among Ni, Pt and Si, were exchanged in a supercell of 64 atoms that repeats every 10.5 Å, and all atoms were relaxed in the fixed cell.", "An element's sites are numbered in the order in which the structure lists them.", "The values leave out spin–orbit coupling."], "values": {"energy_to_exchange_two_nearby_atoms_eV": 0.18}, "structure": {"cell": {"a": 5.298, "b": 3.489, "c": 5.858, "beta": 90.32}, "sites": [["Ni", "2e", 0.0045, 0.25, 0.3078], ["Pt", "2e", 0.5011, 0.25, 0.1994], ["Si", "2e", 0.1608, 0.25, 0.918], ["Si", "2e", 0.7023, 0.25, 0.5812]], "relaxed_in": "r²SCAN", "starting_structure": "an ordered model of a disordered alloy, made by putting other elements into a structure from the Materials Project or the Crystallography Open Database and relaxing it with the learned potential PET-OMat"}, "ground_state": {"method": "r²SCAN", "program": "dft", "energy_above_hull_meV_per_atom": 0, "magnetic_order": "none"}, "notes_on_the_results": {"notes": ["The cheapest pair is Ni–Pt (2.74 Å), whose exchange takes 0.18 eV.", "The mean distance to the atoms that were nearest to each site goes from 2.38 to 2.46 Å with Pt on Ni's site (6 Si, which end at 2.33 to 2.57 Å) and from 2.52 to 2.48 Å with Ni on Pt's site (1 Ni and 6 Si, which end at 2.32 to 2.67 Å).", "A learned potential (PET-OMat) gave DFT its first guesses, and found no other low minimum by pushing the atoms around this pair, leaving aside any in which it goes back. Also relaxed: Ni–Pt (2.71 Å), 0.06 eV higher. Further pairs were relaxed only with that potential, which puts Pt–Si1 (2.44 Å), Ni–Si1 (2.43 Å), Ni–Si1 (2.35 Å) and 5 more higher, though it can misrank them."]}, "run_times": {"this_property": ["The learned potential PET-OMat, relaxations of a supercell with an antisite pair (64 atoms, 10 defect positions): 31 s on 16 vCPUs (AMD EPYC).", "r²SCAN relaxation in a fixed cell, 3 runs (64 atoms, 3×3×3 k-mesh, 4 steps): 58 to 64 s each on 16 vCPUs (AMD EPYC), summing to 3.0 min.", "r²SCAN single point, 6 runs (64 atoms): from 99 s (3×3×3 k-mesh, spin-polarised) to 3.1 min (180 k-points) on 16 vCPUs (AMD EPYC), summing to 13 min.", "r²SCAN single point, 2 runs (8 atoms): 10 s (216 k-points) and 24 s (1,440 k-points) on 4 vCPUs (Intel Xeon 6975P-C).", "Together these used 4.4 vCPU-hours.", "Its runs, timed or not, include those on the perfect crystal."]}}